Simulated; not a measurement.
{"formula": "Pd5HgP", "space_group": "P4/mmm", "property": "Bader charges", "method": {"name": "r²SCAN, with Bader's analysis of the density", "program": "our DFT code", "known_error": "In our tests on over 100 crystals, our DFT code's and VASP's mean charges of an element differed by 0.01 e in the median, and by about 0.3 e at most, in perchlorates, where our DFT code's match a calculation with all the electrons."}, "notes": ["Sites are numbered by element in the order of the structure's list, and are given only where an element's atoms differ by 0.05 e or more.", "A Bader charge is not an oxidation state: in a salt it's usually smaller, and in an alloy it also counts how the atoms share the space.", "Our own script averages the atoms' charges, and gives any maximum of the density on a bond between two like atoms of a non-metal or metalloid to those atoms.", "Electrons between the atoms, as in an electride, count as an atom's unless the density has a maximum there.", "The values leave out spin–orbit coupling."], "values": {"mean_charges_e": {"Pd": -0.04, "Hg": 0.12, "P": 0.1}, "charges_of_unlike_sites_e": {"Pd1": -0.12, "Pd2": -0.02}, "mean_basin_volumes_Å3": {"Pd": 15.9, "Hg": 17.7, "P": 12.2}}, "structure": {"cell": {"a": 3.947, "c": 7.037}, "sites": [["Pd", "1a", 0, 0, 0], ["Pd", "4i", 0, 0.5, 0.3028], ["Hg", "1c", 0.5, 0.5, 0], ["P", "1b", 0, 0, 0.5]], "relaxed_in": "r²SCAN", "starting_structure": "a calculated one from the Materials Project"}, "ground_state": {"method": "r²SCAN", "program": "our DFT code", "energy_above_hull_meV_per_atom": 0, "magnetic_order": "none"}, "run_times": {"this_property": ["Our DFT code, r²SCAN single point with Bader charges (7 atoms, 810 k-points): 13 s on 4 vCPUs (AMD EPYC)."]}}